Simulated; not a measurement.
{"series": "Metals at charge 0 in amorphous ZrO₂", "what_changes": "the metal", "about": "These values are gathered from the members' own records, and the series may have further members that aren't given here. A pair of members is compared in the methods that have both. The methods disagree on it if two put it in opposite orders, each by more than any stated margin, and it's otherwise too close to tell if one is within that margin. Signs are counted likewise. A percentage is null where the mean size is within the margin. Agreement between methods doesn't show that they're right.", "quantities": [{"quantity": "the barrier to moving 10 Å from the lowest site, in eV", "methods_and_checks": ["Plane-wave PAW DFT, at Γ, as means over one to four periodic amorphous cells. The cells were quenched by a learned potential, or built by bond switching with an assumed chemistry and annealed by one, and then relaxed by DFT. r²SCAN found the structures. The other methods are single points at its lowest sites and its one or two highest tops, and may themselves prefer others. DD-PBE0 is PBE0 with 1/ε∞ of exact exchange. The guest is one added atom, and a charge is the whole cell's. The barriers missed their check, as singly charged ions' barriers in SiO₂ and As₂Se₃ were about a quarter too low, and most other films and charges are unchecked. Cells scatter by about 20%, and barriers over 2.8 eV are usually too high, as lower chains are missed."], "members": [{"member": "Ni", "note": "Some have doubts on their state or path.", "r²SCAN": 1.82, "PBEsol": 1.59, "HSE06": 1.93, "DD-PBE0": 1.9}, {"member": "Mo", "note": "Some have doubts on their state or path.", "r²SCAN": 3.34, "r²SCAN+rVV10": 3.35, "PBEsol": 3.23, "HSE06": 3.5, "DD-PBE0": 3.47}, {"member": "Ru", "note": "Some have doubts on their state or path.", "r²SCAN": 2.47, "r²SCAN+rVV10": 2.47, "PBEsol": 2.4, "HSE06": 2.53, "DD-PBE0": 2.53}, {"member": "Rh", "r²SCAN": 2.16, "r²SCAN+rVV10": 2.17, "PBEsol": 1.86, "HSE06": 2.18, "DD-PBE0": 2.18}, {"member": "Ag", "note": "r²SCAN's cells give 2.89, 3.13 and 2.57. Some have doubts on their state or path.", "PBEsol": 2.52, "HSE06": 2.9, "DD-PBE0": 2.9}, {"member": "W", "note": "Some have doubts on their state or path.", "r²SCAN": 3.85, "r²SCAN+rVV10": 3.87, "PBEsol": 3.72, "HSE06": 3.94, "DD-PBE0": 3.93}, {"member": "Ir", "note": "Some have doubts on their state or path.", "r²SCAN": 2.64, "r²SCAN+rVV10": 2.64, "PBEsol": 2.34, "HSE06": 2.64, "DD-PBE0": 2.63}]}]}